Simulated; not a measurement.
{"material": "amorphous SiO₂/largely crystalline HfO₂ with an oxide layer of 75% Li and 25% V", "family": "dipole layers between amorphous silica and largely crystalline hafnia", "design": {"dopant": "V", "codopant": "Li", "share": 75}, "added_cations_1e14_per_cm2": {"Li": 5.44, "V": 1.81}, "method": "Learned potentials made this structure. NEP89 quenched the two films, and PET-MAD relaxed them, and then, with every mass set to 25 u, melted the middle of the stack at 5000 K, held it at 3200 K for 4.5 ps, cooled it to 1400 K in 9 ps and then to 100 K, and relaxed it. r²SCAN at 500 eV (PAW, Γ point, dipole correction) then relaxed it for up to 12 steps, towards 0.12 eV/Å. Atoms tagged 0 stayed where the potentials put them, and those tagged 2 moved as one body. The undoped stacks' and crystalline oxides' values were calculated beforehand in the DFT code, with the same PAW files. A threshold shift is the vacuum step of a blank, which is the same stack with a layer of HfO₂, less this stack's.", "check_against_measurements": "This method missed its check: for six elements, differences between mean shifts were 0.32 V off, where 0.25 was allowed and predicting no change gives 0.44. That supports a large change's direction, and not its size. The other quantities are unchecked. No measured shift was compared for Li. No measured shift was compared for V.", "limits": "There is no silicon channel, gate metal or fixed charge, and the layer was put at the interface by hand. The potentials have no explicit long-range electrostatics. PET-MAD's energies favour large dipoles more than r²SCAN's do, so it probably exaggerates differences between layers. The slab's free faces can set its gap. The melt's height is fixed by an assumed volume for each oxide, which the added thickness mostly repeats.", "note": "This is one small glass. Its step scatters from glass to glass by 0.6 to 1.2 V, depending on the layer, so only the mean of many is a prediction. A state's shares are as the DFT code divides it among the atoms, and another division would give other shares.", "zero_of_the_shifts": "The blank only adds HfO₂ to HfO₂, which should shift nothing, yet its vacuum step lies 0.26 ± 0.05 V from that of the stack with no layer, for an unknown cause. So the zero of these shifts is unsure by about that much, and those from the blank were mostly more negative than the measured ones.", "threshold_shift_of_all_cells_V": {"mean": -0.813, "standard_error": 0.087, "cells": 126, "mean_from_the_stack_with_no_layer": -0.547}, "r2SCAN": {"vacuum_step_hafnia_less_silica_eV": -2.07, "slab_gap_eV": 1.362, "highest_filled_state_shares": {"O": 0.92, "Si": 0.07, "Hf": 0.0, "V": 0.0, "Li": 0.02}, "lowest_empty_state_shares": {"O": 0.25, "Si": 0.01, "Hf": 0.01, "V": 0.73, "Li": 0.0}, "threshold_shift_V": 0.43, "largest_force_left_eV_per_angstrom": 0.067, "dopants": {"Li": {"effective_coordination_number": 3.29, "oxygen_bond_angstrom": 1.924, "share_of_its_oxygens_on_Si": 0.72, "share_of_its_oxygens_on_Hf": 0.28}, "V": {"effective_coordination_number": 4.02, "oxygen_bond_angstrom": 1.728, "share_of_its_oxygens_on_Si": 0.25, "share_of_its_oxygens_on_Hf": 0.5}}, "Si_O_Si_bridges": 44, "oxygens_on_one_Si": 9, "O_O_bonds": 0}, "HSE06_on_that_structure": {"vacuum_step_hafnia_less_silica_eV": -2.247, "slab_gap_eV": 2.601}, "structure_from_the_learned_potentials": {"cell_angstrom": [10.5, 10.5, 28.0], "elements": "O O Si O Si O Si O O O O Si O Si O O Si O O O O O O Si O O O O Si O O O Si Si Si O O Si O O Si O Si O O Si Si O O Si O Si Si O Si Si O O O O O O O O O O O Si O O Si Si O O Hf Hf O O O Hf Hf O O O O Hf Hf O Hf O Hf Hf O O O O O O O Hf Hf O O O O O O O O O Hf Hf O O O Hf Hf O O Hf O Hf O O O O Hf O Hf Hf O Hf Hf O O O O O Hf O Hf O O O V O O Li Li Li V O O Li Li O Li O O O", "tags": "0000110011101101010100000011000010000101101100111010111101000110010010101112212211121221222121112122111121111221121212222122211122211222121212211111111111111111", "positions_angstrom": [[2.664, 7.051, 7.468], [5.564, 3.476, 7.94], [6.219, 0.589, 6.97], [2.446, 10.055, 8.88], [4.822, 2.743, 11.724], [5.136, 6.558, 12.309], [6.163, 3.412, 6.439], [1.375, 8.033, 5.436], [5.998, 7.292, 14.968], [6.322, 6.07, 9.844], [9.067, 9.309, 11.824], [8.824, 4.387, 7.257], [4.548, 3.53, 10.35], [7.089, 1.896, 11.708], [7.292, 1.156, 8.082], [0.001, 7.052, 12.142], [5.41, 6.345, 5.946], [5.937, 8.449, 10.742], [6.736, 7.254, 5.636], [9.799, 0.147, 9.263], [0.376, 8.959, 7.687], [8.032, 5.595, 7.937], [9.531, 3.603, 8.498], [0.558, 3.048, 8.52], [3.46, 4.846, 8.518], [6.916, 9.828, 6.235], [6.393, 3.33, 12.067], [8.172, 1.932, 10.475], [0.179, 8.973, 6.089], [4.008, 6.889, 5.252], [3.392, 2.081, 8.54], [5.607, 4.732, 5.622], [10.246, 5.503, 12.527], [7.649, 8.38, 6.427], [3.836, 6.4, 8.395], [9.908, 4.815, 6.117], [5.872, 1.86, 5.973], [7.636, 8.668, 11.232], [5.21, 6.528, 7.544], [0.786, 8.874, 10.406], [0.96, 5.085, 14.546], [7.77, 8.082, 8.038], [5.278, 6.985, 10.756], [8.324, 7.412, 10.341], [9.162, 8.438, 5.79], [3.307, 0.58, 7.917], [7.604, 6.759, 9.026], [9.324, 4.682, 11.57], [1.291, 4.898, 12.927], [0.934, 4.253, 6.011], [3.616, 2.677, 12.671], [4.21, 3.451, 8.804], [8.258, 0.654, 9.391], [6.522, 0.151, 15.117], [0.73, 9.752, 9.058], [6.36, 6.854, 13.418], [0.987, 2.714, 5.39], [5.613, 1.245, 11.314], [1.383, 4.032, 7.541], [1.86, 5.415, 5.378], [4.829, 0.07, 7.666], [0.966, 2.955, 10.038], [7.419, 10.039, 10.19], [2.594, 0.757, 6.462], [7.766, 3.491, 6.458], [1.262, 3.798, 15.459], [0.278, 0.039, 5.582], [2.464, 6.873, 5.848], [3.916, 7.054, 9.869], [0.528, 1.597, 7.771], [0.016, 8.621, 11.822], [1.073, 1.298, 6.241], [7.271, 5.592, 13.47], [2.581, 0.214, 18.36], [8.668, 5.25, 18.562], [2.481, 8.69, 22.328], [1.011, 8.693, 20.934], [7.899, 1.297, 16.848], [8.981, 8.702, 20.727], [2.483, 1.688, 22.327], [8.729, 8.628, 18.571], [10.071, 6.954, 19.032], [7.479, 6.947, 18.702], [1.335, 10.442, 22.748], [4.955, 8.809, 17.092], [2.482, 5.186, 22.325], [10.399, 3.44, 21.212], [10.122, 3.487, 19.1], [7.736, 5.192, 22.312], [3.78, 6.939, 22.697], [5.145, 6.941, 21.222], [3.913, 1.716, 18.64], [3.779, 10.44, 22.703], [7.676, 3.382, 18.48], [1.462, 0.159, 15.441], [7.185, 2.956, 15.174], [8.982, 1.691, 20.73], [7.163, 8.205, 12.838], [1.014, 5.189, 20.929], [5.143, 10.441, 21.224], [3.741, 5.053, 18.596], [2.638, 3.167, 18.196], [1.927, 5.544, 18.026], [10.097, 8.679, 17.01], [3.728, 8.695, 20.742], [9.276, 0.358, 14.827], [10.188, 10.373, 19.053], [4.947, 5.084, 16.991], [1.42, 6.432, 15.33], [6.257, 8.692, 20.928], [5.146, 3.44, 21.221], [0.87, 3.63, 17.386], [10.023, 5.198, 17.084], [6.259, 1.689, 20.935], [0.094, 1.713, 17.303], [10.4, 6.941, 21.21], [3.706, 8.838, 18.607], [9.032, 6.944, 22.68], [6.589, 10.439, 22.746], [7.734, 8.692, 22.313], [8.985, 5.193, 20.727], [6.154, 6.995, 16.958], [1.335, 3.441, 22.748], [9.03, 10.444, 22.69], [3.731, 1.688, 20.741], [5.017, 10.441, 19.09], [0.913, 10.258, 17.318], [0.653, 1.637, 13.226], [7.737, 1.69, 22.318], [10.397, 10.444, 21.215], [3.779, 3.436, 22.697], [6.362, 10.407, 17.308], [8.955, 1.638, 18.574], [6.259, 5.192, 20.927], [6.59, 3.444, 22.743], [1.338, 6.938, 22.743], [4.604, 6.939, 18.936], [9.03, 3.442, 22.683], [0.735, 6.922, 17.118], [3.731, 5.187, 20.741], [6.361, 3.529, 16.97], [1.013, 1.692, 20.932], [6.591, 6.943, 22.741], [7.663, 10.405, 18.868], [0.416, 0.297, 14.059], [7.75, 1.337, 13.063], [9.857, 5.361, 14.17], [9.704, 3.234, 10.617], [7.499, 4.845, 11.853], [7.401, 8.873, 14.707], [7.726, 1.286, 14.85], [5.004, 3.467, 19.121], [2.044, 8.382, 17.658], [1.891, 3.095, 11.972], [8.174, 4.906, 14.842], [7.428, 5.318, 16.763], [5.484, 10.167, 10.246], [7.458, 8.686, 16.874], [5.217, 1.728, 17.109], [0.776, 9.394, 13.051]]}, "structure_after_r2SCAN": {"cell_angstrom": [10.5, 10.5, 28.0], "elements": "O O Si O Si O Si O O O O Si O Si O O Si O O O O O O Si O O O O Si O O O Si Si Si O O Si O O Si O Si O O Si Si O O Si O Si Si O Si Si O O O O O O O O O O O Si O O Si Si O O Hf Hf O O O Hf Hf O O O O Hf Hf O Hf O Hf Hf O O O O O O O Hf Hf O O O O O O O O O Hf Hf O O O Hf Hf O O Hf O Hf O O O O Hf O Hf Hf O Hf Hf O O O O O Hf O Hf O O O V O O Li Li Li V O O Li Li O Li O O O", "tags": "0000110011101101010100000011000010000101101100111010111101000110010010101112212211121221222121112122111121111221121212222122211122211222121212211111111111111111", "positions_angstrom": [[2.664, 7.051, 7.468], [5.564, 3.476, 7.94], [6.219, 0.589, 6.97], [2.446, 10.055, 8.88], [4.913, 2.781, 11.731], [5.24, 6.53, 12.301], [6.163, 3.412, 6.439], [1.375, 8.033, 5.436], [6.252, 7.18, 14.907], [6.373, 6.046, 9.847], [9.141, 9.284, 11.803], [8.824, 4.387, 7.257], [4.553, 3.526, 10.352], [7.159, 1.918, 11.622], [7.292, 1.156, 8.082], [0.072, 7.035, 12.122], [5.41, 6.345, 5.946], [5.991, 8.429, 10.686], [6.736, 7.254, 5.636], [9.825, 0.141, 9.266], [0.376, 8.959, 7.687], [8.032, 5.595, 7.937], [9.531, 3.603, 8.498], [0.558, 3.048, 8.52], [3.46, 4.846, 8.518], [6.916, 9.828, 6.235], [6.497, 3.359, 12.007], [8.218, 1.969, 10.382], [0.179, 8.973, 6.089], [4.008, 6.889, 5.252], [3.392, 2.081, 8.54], [5.607, 4.732, 5.622], [10.402, 5.455, 12.396], [7.649, 8.38, 6.427], [3.836, 6.4, 8.395], [9.908, 4.815, 6.117], [5.872, 1.86, 5.973], [7.697, 8.674, 11.193], [5.21, 6.528, 7.544], [0.831, 8.833, 10.363], [1.281, 5.017, 14.299], [7.77, 8.082, 8.038], [5.327, 6.969, 10.743], [8.378, 7.404, 10.317], [9.162, 8.438, 5.79], [3.307, 0.58, 7.917], [7.631, 6.76, 9.014], [9.466, 4.644, 11.45], [1.493, 4.891, 12.66], [0.934, 4.253, 6.011], [3.753, 2.75, 12.737], [4.21, 3.451, 8.804], [8.289, 0.657, 9.356], [6.969, 0.123, 15.003], [0.75, 9.746, 9.044], [6.528, 6.826, 13.329], [0.987, 2.714, 5.39], [5.67, 1.272, 11.305], [1.383, 4.032, 7.541], [1.86, 5.415, 5.378], [4.829, 0.07, 7.666], [1.025, 2.922, 10.015], [7.462, 10.07, 10.214], [2.594, 0.757, 6.462], [7.766, 3.491, 6.458], [1.677, 3.747, 15.201], [0.278, 0.039, 5.582], [2.464, 6.873, 5.848], [3.952, 7.029, 9.88], [0.528, 1.597, 7.771], [0.082, 8.594, 11.78], [1.073, 1.298, 6.241], [7.548, 5.649, 13.252], [3.062, 0.163, 18.129], [9.168, 5.222, 18.361], [3.003, 8.653, 22.101], [1.533, 8.656, 20.707], [8.233, 1.468, 16.722], [9.504, 8.664, 20.5], [3.005, 1.651, 22.1], [9.226, 8.594, 18.343], [10.592, 6.932, 18.798], [7.983, 6.92, 18.553], [1.858, 10.404, 22.521], [5.413, 8.808, 16.901], [3.004, 5.149, 22.098], [10.921, 3.402, 20.985], [10.652, 3.461, 18.88], [8.258, 5.155, 22.085], [4.302, 6.902, 22.47], [5.667, 6.904, 20.995], [4.368, 1.675, 18.416], [4.301, 10.402, 22.476], [8.18, 3.377, 18.398], [1.897, 0.196, 15.208], [7.543, 3.001, 14.96], [9.504, 1.654, 20.503], [7.208, 8.245, 12.779], [1.536, 5.152, 20.702], [5.665, 10.403, 20.997], [4.205, 4.992, 18.366], [3.104, 3.142, 18.001], [2.428, 5.517, 17.72], [10.564, 8.664, 16.757], [4.25, 8.657, 20.514], [9.704, 0.645, 14.674], [10.704, 10.335, 18.83], [5.415, 4.998, 16.81], [1.772, 6.38, 15.039], [6.78, 8.655, 20.701], [5.668, 3.403, 20.994], [1.352, 3.602, 17.137], [10.5, 5.158, 16.87], [6.782, 1.652, 20.708], [0.557, 1.682, 17.087], [10.923, 6.904, 20.983], [4.163, 8.814, 18.374], [9.555, 6.907, 22.453], [7.112, 10.402, 22.519], [8.257, 8.655, 22.086], [9.508, 5.156, 20.5], [6.576, 6.919, 16.866], [1.857, 3.404, 22.521], [9.553, 10.406, 22.463], [4.254, 1.65, 20.514], [5.506, 10.413, 18.884], [1.392, 10.221, 17.083], [1.069, 1.623, 12.921], [8.259, 1.652, 22.09], [10.919, 10.406, 20.988], [4.302, 3.399, 22.47], [6.827, 10.381, 17.126], [9.449, 1.63, 18.363], [6.782, 5.155, 20.7], [7.112, 3.407, 22.516], [1.86, 6.901, 22.516], [5.11, 6.896, 18.684], [9.552, 3.405, 22.456], [1.208, 6.893, 16.85], [4.254, 5.15, 20.514], [6.859, 3.431, 16.872], [1.536, 1.655, 20.705], [7.114, 6.906, 22.514], [8.188, 10.376, 18.635], [0.799, 0.373, 13.874], [7.943, 1.336, 12.901], [10.141, 5.217, 14.049], [9.826, 3.091, 10.694], [7.634, 4.875, 11.626], [7.558, 8.821, 14.584], [8.081, 1.353, 14.658], [5.506, 3.407, 18.895], [2.523, 8.35, 17.385], [2.072, 3.101, 11.803], [8.404, 4.86, 14.617], [7.882, 5.263, 16.636], [5.511, 10.168, 10.282], [7.9, 8.627, 16.693], [5.635, 1.678, 16.898], [0.896, 9.377, 12.975]]}, "run_times": ["melt and quench of 2 cells with the learned potential PET-MAD, 64 runs (160 atoms): 2,052 to 5,844 s each on 4 vCPUs (AMD EPYC, Intel Xeon).", "r²SCAN relaxation, 127 runs (160 atoms): 99 to 671 s each on 16 vCPUs (AMD EPYC, Intel Xeon).", "HSE06 single point, 4 runs (160 atoms): 463 to 882 s each on 16 vCPUs (AMD EPYC, Intel Xeon)."]}